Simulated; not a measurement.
{"formula": "Na2Mg2P3O9N", "space_group": "P2_13", "property": "orbital make-up of the electronic states", "method": {"name": "r²SCAN, with Löwdin's projections of the states", "program": "our DFT code", "known_error": "In our tests on 61 crystals, our DFT code and VASP agreed within 0.05 eV on a centre and 1 point on a share nine times in ten, but another choice of orbitals often changes a share by 10 to 60% of itself, and typically moves a centre by 0.1 eV, or by 0.3 for an early metal's d and 0.7 for a metal's p."}, "notes": ["Our DFT code projects the states on free atoms' orbitals, made orthogonal by Löwdin's method, and our own script averages over energy, so counts and shares are approximate.", "A shell's centre is the mean energy of the middle 80% of its filled states, over all its element's atoms, and its marks are the means around their 10% and 90% points. Its count includes its share of the bonds, so a formally empty shell has one too.", "What a shell has below the lowest energy that is counted, as in the 2s bands of N, O and F, is left out, so its count can be short.", "Energies are from the valence-band top, and states are counted down to −12 eV. A shell may have gaps between its marks, so its centre is a mean and needn't be a level. Weight in a distant band can pull a mark far out, and the centre too.", "The shares of the highest filled and the lowest empty state are means over any states that are degenerate with them. Those within 0.3 eV can differ, since a flatter band nearby can outweigh that state.", "The remaining notes are on the crystal's structure and ground state.", "The gap in r²SCAN is typically 20 to 30% too narrow, by our tests."], "caution": "Some of these results are doubtful; see the notes after them.", "structure": {"cell": {"a": 9.238}, "sites": [["Na", "4a", 0.0377, 0.0377, 0.0377], ["Na", "4a", 0.7942, 0.7942, 0.7942], ["Mg", "4a", 0.3983, 0.3983, 0.3983], ["Mg", "4a", 0.5768, 0.5768, 0.5768], ["P", "12b", 0.0908, 0.261, 0.3415], ["O", "12b", 0.0041, 0.1333, 0.3993], ["O", "12b", 0.0132, 0.8711, 0.222], ["O", "12b", 0.0481, 0.806, 0.8263], ["N", "4a", 0.1994, 0.1994, 0.1994]], "relaxed_in": "r²SCAN", "starting_structure": "a measured one from the Crystallography Open Database"}, "values": {"filled_shells": {"P 3p": {"electrons_per_atom": 1.1, "centre_eV": -4.96, "lower_mark_eV": -7.4, "upper_mark_eV": -2.5}, "O 2p": {"electrons_per_atom": 5.2, "centre_eV": -2.44, "lower_mark_eV": -5.6, "upper_mark_eV": -0.4}, "N 2p": {"electrons_per_atom": 4.4, "centre_eV": -3.75, "lower_mark_eV": -8.3, "upper_mark_eV": -0.2}}, "shares_within_0.3_eV_of_the_valence_band_top_percent": {"O 2p": 85, "N 2p": 13, "the rest": 2}, "shares_within_0.3_eV_of_the_conduction_band_bottom_percent": {"O 2p": 2, "the rest": 98}, "shares_of_the_highest_filled_state_percent": {"O 2p": 76, "N 2p": 22, "the rest": 2}, "shares_of_the_lowest_empty_state_percent": {"the rest": 99}}, "ground_state": {"method": "r²SCAN", "program": "our DFT code", "energy_above_hull_meV_per_atom": 0, "magnetic_order": "none"}, "notes_on_the_results": {"notes": ["The rest of the states lies in shells that aren't named, such as most elements' outer s, or in no orbital, as between the atoms. At the conduction-band bottom it is so large that the named shells are a poor description. Most metals' empty p shells aren't projected on, so their neighbours' counts and shares take in part of that weight."]}, "run_times": {"this_property": ["Our DFT code, r²SCAN single point with density of states (68 atoms, 3×3×3 k-mesh, 6×6×6 k-mesh for the density of states): 2.4 min on 16 vCPUs (AMD EPYC)."]}}